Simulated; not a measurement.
{"formula": "Ag2In2TeSe3", "space_group": "C2", "property": "Seebeck coefficient against doping and temperature", "of": {"carriers": "holes"}, "method": {"name": "Boltzmann equation at a constant relaxation time, on HSE06's bands with spin–orbit coupling, as our own script fitted them to its levels and r²SCAN's", "program": "The DFT code and BoltzTraP2 26.3.1", "known_error": "In our tests on 16 doped crystals with gaps under 1 eV in r²SCAN, it missed 66 measured coefficients by 20 μV/K in the median, and nine in ten by under 70."}, "notes": ["BoltzTraP2 interpolated the bands from 167 k-points that symmetry leaves distinct, and misses further points near the edges by about 1 meV.", "Each mass is that of one parabolic band with as many holes and the same conductivity or Seebeck coefficient.", "The values without an axis are for grains of all orientations side by side. In so low a symmetry the axes are the conductivity's principal ones, which are found anew at each doping and temperature.", "While one sign of carrier conducts, the coefficient depends on how the relaxation time changes with energy, and not on its length. The second set of values has scattering in proportion to the density of states, which in doped crystals missed measurements by more, nearly always falling short, and sometimes had the wrong sign.", "Doping only moves the Fermi level in the static crystal's bands, which is crude at 10²¹ per cm³. Phonon drag and polarons are left out, and whether the crystal can be so doped or so heated isn't calculated.", "The remaining notes are on the crystal's structure and ground state.", "r²SCAN+rVV10 puts Cu's and Ag's filled d levels too high, so such a compound's gap is typically 0.6 to 1.1 eV too narrow, and can close."], "caution": "Some of these results are doubtful; see the notes after them.", "structure": {"cell": {"a": 13.485, "b": 6.165, "c": 6.248, "beta": 116.81}, "sites": [["Ag", "4c", 0.1331, 0, 0.8679], ["In", "4c", 0.1272, 0.5196, 0.3848], ["Te", "2a", 0, 0.2526, 0], ["Se", "2b", 0, 0.7603, 0.5], ["Se", "4c", 0.2507, 0.2659, 0.7412]], "relaxed_in": "r²SCAN+rVV10", "starting_structure": "a calculated one from the Open Quantum Materials Database"}, "values": {"net_doping_per_cm3": [1e+18, 1e+19, 1e+20, 1e+21], "seebeck_coefficient_microvolt_per_K": {"300 K": [420, 240, 118, 43], "600 K": [571, 377, 205, 85], "900 K": [569, 454, 268, 118]}, "seebeck_coefficient_with_scattering_by_density_of_states_microvolt_per_K": {"300 K": [309, 132, 45, 9], "600 K": [445, 255, 103, 20], "900 K": [-198, 316, 158, 38]}, "seebeck_coefficient_by_axis_microvolt_per_K": {"best conducting": {"300 K": [390, 212, 112, 46], "600 K": [556, 364, 202, 88], "900 K": [577, 452, 269, 122]}, "second": {"300 K": [448, 265, 122, 41], "600 K": [580, 384, 205, 79], "900 K": [564, 453, 264, 112]}, "third": {"300 K": [454, 267, 122, 43], "600 K": [582, 386, 208, 86], "900 K": [564, 459, 272, 121]}}, "conductivity_over_relaxation_time_1e18_per_ohm_m_s": {"300 K": [0.051, 0.47, 3.7, 28], "600 K": [0.038, 0.38, 3.4, 27], "900 K": [0.034, 0.32, 3.0, 24]}, "conductivity_over_relaxation_time_by_axis_1e18_per_ohm_m_s": {"best conducting": {"300 K": [0.077, 0.67, 4.3, 33], "600 K": [0.048, 0.46, 4.0, 32], "900 K": [0.041, 0.38, 3.6, 29]}, "second": {"300 K": [0.041, 0.4, 3.8, 26], "600 K": [0.036, 0.35, 3.4, 25], "900 K": [0.033, 0.3, 2.9, 22]}, "third": {"300 K": [0.035, 0.35, 3.1, 24], "600 K": [0.031, 0.31, 2.9, 23], "900 K": [0.029, 0.27, 2.6, 21]}}, "undoped_seebeck_coefficient_microvolt_per_K": {"600 K": -538, "900 K": -367}, "undoped_seebeck_coefficient_with_scattering_by_density_of_states_microvolt_per_K": {"600 K": -715, "900 K": -471}, "undoped_seebeck_coefficient_by_axis_microvolt_per_K": {"best conducting": {"600 K": -502, "900 K": -347}, "second": {"600 K": -554, "900 K": -376}, "third": {"600 K": -563, "900 K": -380}}, "undoped_conductivity_over_relaxation_time_1e18_per_ohm_m_s": {"600 K": 0.00078, "900 K": 0.024}, "undoped_conductivity_over_relaxation_time_by_axis_1e18_per_ohm_m_s": {"best conducting": {"600 K": 0.00083, "900 K": 0.025}, "second": {"600 K": 0.00078, "900 K": 0.024}, "third": {"600 K": 0.00072, "900 K": 0.022}}, "undoped_carriers_of_each_sign_per_cm3": {"600 K": 2800000000000000.0, "900 K": 9.6e+16}, "fermi_level_below_the_valence_band_top_eV": {"300 K": [-0.06, 0.01, 0.1, 0.31], "600 K": [-0.19, -0.07, 0.07, 0.29], "900 K": [-0.36, -0.18, 0.01, 0.26]}, "conductivity_mass_in_electron_masses": {"300 K": [0.55, 0.6, 0.75, 1.0], "600 K": [0.74, 0.75, 0.82, 1.1], "900 K": [0.88, 0.89, 0.93, 1.2]}, "seebeck_mass_in_electron_masses": {"300 K": [0.57, 0.63, 0.95, 1.5], "600 K": [0.91, 0.93, 1.1, 1.5], "900 K": [1.1, 1.1, 1.2, 1.5]}, "highest_power_factor_over_relaxation_time_1e10_W_per_m_K2_s": {"300 K": 5.7, "600 K": 19, "900 K": 34}, "doping_at_that_power_factor_per_cm3": {"300 K": 3e+20, "600 K": 6e+20, "900 K": 7e+20}, "seebeck_coefficient_at_that_power_factor_microvolt_per_K": {"300 K": 82, "600 K": 103, "900 K": 135}, "with_a_coefficient_of_at_least_100_microvolt_per_K": {"highest_power_factor_over_relaxation_time_1e10_W_per_m_K2_s": {"300 K": 5.6}, "doping_at_that_power_factor_per_cm3": {"300 K": 2e+20}, "seebeck_coefficient_at_that_power_factor_microvolt_per_K": {"300 K": 101}}, "gap_of_these_bands_eV": 0.85}, "ground_state": {"method": "r²SCAN+rVV10", "program": "dft", "energy_above_hull_meV_per_atom": 8, "magnetic_order": "none"}, "notes_on_the_results": {"notes": ["The bands are r²SCAN's, corrected by a fit to HSE06's own levels at 37 k-points. Near the edges the fit misses a point that is left out of it by about 4 meV, on average.", "The bands have a gap of 0.85 eV, against a gap of 0.37 eV in r²SCAN with spin–orbit coupling. HSE06 was made self-consistent on a thin k-mesh, which can widen a narrow gap by about 0.05 eV.", "Within 0.3 eV of their top, the valence bands have maxima at Γ (one valley) and at Γ (one valley, 0.10 eV lower).", "The undoped crystal's own electrons and holes change the coefficient by 10 μV/K or more up to 10¹⁸ per cm³ at 900 K, and the second set's often at heavier doping and lower temperature too. Those values hang on the gap, and on giving electrons and holes the same relaxation time.", "The undoped values hang on the gap, and the coefficient above all on the assumption that electrons and holes have the same relaxation time. At 600 and 900 K they hold only for a perfect crystal, since a real one's defects can outnumber so few carriers. At 300 K the gap is too wide for the sums to give them.", "The highest power factor is sought among the dopings of 10¹⁷ to 10²¹ per cm³ that give the coefficient the carriers' own sign, and leave the Fermi level within 0.5 eV of the gap. At 300 K its coefficient is under 100 μV/K in size, so the carriers' own conduction of heat would leave a poor thermoelectric."]}, "run_times": {"this_property": ["r²SCAN single point, 2 runs (8 atoms): 10 s (36 k-points) and 22 s (180 k-points) on 4 vCPUs (AMD EPYC).", "r²SCAN single point with band energies (8 atoms, 96 k-points, bands at 180 k-points): 14 s on 16 vCPUs (AMD EPYC).", "r²SCAN single point with band energies, 3 runs (8 atoms, 96 k-points): from 13 s (bands at 6 k-points) to 16 s (bands at 15 k-points) on 4 vCPUs (AMD EPYC), summing to 43 s.", "r²SCAN+SOC single point with band energies, 6 runs (8 atoms, 75 k-points): from 18 s (bands at 4 k-points) to 53 s (bands at 81 k-points) on 16 vCPUs (AMD EPYC), summing to 3.1 min.", "Gaussian-process model of a hybrid's correction to the bands, 3 runs: 1 s each on 4 vCPUs (AMD EPYC), summing to 3 s.", "HSE06+SOC single point with band energies, 2 runs (8 atoms, 16 k-points, light settings): 3.7 min (bands at 12 k-points) and 4.3 min (bands at 18 k-points) on 16 vCPUs (AMD EPYC).", "BoltzTraP2, band interpolation and Boltzmann transport (8 atoms, 8 bands, 167 irreducible k-points): 17 s on 4 vCPUs (AMD EPYC).", "BoltzTraP2, band interpolation and search for valleys (8 atoms, 8 bands, 167 irreducible k-points): 14 s on 4 vCPUs (AMD EPYC).", "Together these used 3.1 vCPU-hours."]}}